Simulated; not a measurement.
{"formula": "BPO4", "space_group": "P3_121", "property": "Bader charges", "method": {"name": "r²SCAN, with Bader's analysis of the density", "program": "our DFT code", "known_error": "In our tests on over 100 crystals, our DFT code's and VASP's mean charges of an element differed by 0.01 e in the median, and by about 0.3 e at most, in perchlorates, where our DFT code's match a calculation with all the electrons."}, "notes": ["A Bader charge is not an oxidation state: in a salt it's usually smaller, and in an alloy it also counts how the atoms share the space.", "Our own script averages the atoms' charges, and gives any maximum of the density on a bond between two like atoms of a non-metal or metalloid to those atoms.", "The remaining notes are on the crystal's structure and ground state.", "A real form can lie above another if it is made at high pressure or temperature. DFT can also misrank two forms, as r²SCAN puts rutile above anatase, and hcp Co above bcc.", "The gap in r²SCAN is typically 20 to 30% too narrow, by our tests."], "caution": "The crystal's structure or ground state is in some doubt; see the notes after the results.", "values": {"mean_charges_e": {"B": 2.48, "P": 3.95, "O": -1.61}, "mean_basin_volumes_Å3": {"B": 1.1, "P": 2.6, "O": 13.5}}, "structure": {"cell": {"a": 4.477, "c": 9.943}, "sites": [["B", "3a", 0.4661, 0, "1/3"], ["P", "3b", 0.4654, 0, "5/6"], ["O", "6c", 0.1232, 0.7183, 0.7764], ["O", "6c", 0.1358, 0.7293, 0.2812]], "relaxed_in": "r²SCAN", "starting_structure": "a measured one from the Crystallography Open Database"}, "ground_state": {"method": "r²SCAN", "program": "our DFT code", "energy_above_hull_meV_per_atom": 27, "magnetic_order": "none"}, "notes_on_the_results": {"notes": ["The remaining notes are on the crystal's structure and ground state.", "The crystal lies 27 meV per atom above another structure of this formula, a measured one (COD 1010299) in space group I-4."]}, "run_times": {"this_property": ["Our DFT code, r²SCAN single point with Bader charges (18 atoms, 243 k-points): 13 s on 4 vCPUs (AMD EPYC)."]}}